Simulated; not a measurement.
{"formula": "WCrP", "space_group": "Pnma", "property": "relaxed structure and formation energy", "method": {"name": "r²SCAN", "program": "our DFT code", "known_error": "On magnetic metals in our tests, it missed measured formation enthalpies by 0.08 eV per atom and volumes by 2% on average. Its competing phases and elements may have used any of our builds. Put on one zero, their energies agreed within 0.13 meV per atom in nine of ten, but about one magnetic run in fifty ended in another state."}, "notes": ["A learned potential took the relaxation's first steps, and DFT finished it. No distortion of lower symmetry was looked for, except any that an order of spins or orbitals brings, so the crystal may be unstable against one.", "The values with spin–orbit coupling rest on a further run, with no atom moved and the spins started along c. All the others leave it out. In our tests on six compounds, our DFT code and VASP differed by 0.01 eV per atom on average in the coupling's effect on the formation energy.", "The hull is built from a list of measured and predicted phases of these elements, in the same method. Most of those were relaxed by a learned potential and then loosely by DFT, which in a few left the potential's cell as it was.", "In our tests the cohesive energies of 22 transition metals missed by 0.4 eV per atom on average, and a compound carries its elements' errors in proportion.", "The states at the Fermi level are averaged over about 0.1 eV.", "The formation energy is relative to bcc W, antiferromagnetic bcc Cr and black P (measured enthalpies usually start from red P or else from white P, which lies higher).", "Our list of phases has no other structure of this formula, so none was compared.", "r²SCAN puts the magnetic metals Cr, Fe and Co too low in energy beside many of their compounds, so one that has been made can seem unstable, most of all where that element is among its competing phases. In our tests, the formation energies of CoSb, Co₂P, Zr₂Co, HfCo₂, FeGe, FeSi and Cr₃Si lay about 0.1 to 0.2 eV per atom above measured ones, but those of Pt's alloys with Cr or Fe (CrPt₃, FePt, FePt₃ and Fe₃Pt) lay about as far below.", "r²SCAN can give a metal moments that are too large, or that the real one lacks, and can choose the wrong order."], "caution": "Some of these results are doubtful; see the notes after them.", "values": {"formation_energy_eV_per_atom": -0.244, "energy_above_hull_meV_per_atom": 136, "cohesive_energy_eV_per_atom": 5.19, "band_gap_eV": 0.0, "states_at_fermi_level_per_eV_per_atom": 0.56, "unenhanced_sommerfeld_coefficient_mJ_per_K2_per_mol_of_atoms": 1.32, "density_g_per_cm3": 11.56, "volume_Å3_per_atom": 12.78, "magnetic_order": "antiferromagnetic", "kind_of_order_is_decided_in_this_method": true, "net_moment_μB_per_formula_unit": 0.0, "formation_energy_with_spin_orbit_eV_per_atom": -0.228, "band_gap_with_spin_orbit_eV": 0.0, "states_at_fermi_level_with_spin_orbit_per_eV_per_atom": 0.55, "dimensions_of_bonding": 3, "is_polar": false, "nearest_neighbours_Å": {"Cr–P": 2.28, "W–P": 2.54}, "neighbours": {"W": "5 P (2 at 2.54, 2 at 2.57 and 1 at 2.62 Å), 6 Cr at 2.76 to 2.96 Å and 6 W (2 at 2.90, 2 at 3.37 and 2 at 3.41 Å)", "Cr": "4 P (2 at 2.28, 1 at 2.33 and 1 at 2.39 Å), 2 Cr at 2.62 Å and 6 W at 2.76 to 2.96 Å [CrP₄ tetrahedron, angles 96 to 120°]", "P": "4 Cr (2 at 2.28, 1 at 2.33 and 1 at 2.39 Å) and 5 W (2 at 2.54, 2 at 2.57 and 1 at 2.62 Å)"}, "lowest_mixture_of_other_formulas": [{"formula": "CrP", "space_group": "Pnma", "share_of_atoms": 0.667, "formation_energy_eV_per_atom": -0.571, "structure_is_from": "the Materials Project"}, {"formula": "W", "share_of_atoms": 0.333}], "energy_above_that_mixture_meV_per_atom": 136}, "structure": {"cell": {"a": 6.241, "b": 3.409, "c": 7.207}, "sites": [["W", "4c", 0.0284, 0.25, 0.1609], ["Cr", "4c", 0.1437, 0.25, 0.5594], ["P", "4c", 0.2711, 0.25, 0.8636]], "relaxed_in": "r²SCAN", "before_relaxation": {"source": "a calculated one from the Alexandria database", "space_group": "Pnma", "cell": {"a": 5.795, "b": 3.805, "c": 6.979}, "sites": [["W", "4c", 0.0281, 0.25, 0.1751], ["Cr", "4c", 0.1455, 0.25, 0.5522], ["P", "4c", 0.2635, 0.25, 0.8686]]}}, "notes_on_the_results": {"notes": ["Through its 5 P, W shares edges with 6 W and 6 Cr, and corners with 8 W (W–P–W 138 to 140°) and 8 Cr. Through its 4 P, Cr shares edges with 6 W and 2 Cr, and corners with 8 W and 8 Cr (Cr–P–Cr 97 to 131°).", "In its magnetic order, a distortion shifts atoms by up to 0.03 Å, which is averaged out in the structure that is given."]}, "run_times": {"relaxation_and_ground_state": ["The learned potential PET-OMat, first guess at the structure, which DFT may not use (12 atoms): 11 s on 4 vCPUs (Intel Xeon).", "Our DFT code, r²SCAN single point, 2 runs (12 atoms): 20 s (60 k-points, spin-polarised) and 20 s (288 k-points, light settings) on 4 vCPUs (Intel Xeon).", "Our DFT code, r²SCAN single point, 34 runs (spin-polarised): from 7 s (12 atoms, 288 k-points, light settings) to 2.2 min (24 atoms, 288 k-points) on 16 vCPUs, summing to 14 min.", "Our DFT code, r²SCAN relaxation, 6 runs (spin-polarised): from 13 s (12 atoms, 270 k-points, 4 steps) to 44 s (24 atoms, 126 k-points, 6 steps) on 16 vCPUs, summing to 3.1 min.", "Our DFT code, r²SCAN single point with band energies (24 atoms, 288 k-points, bands at 150 k-points, spin-polarised): 79 s on 16 vCPUs (AMD EPYC).", "Our DFT code, r²SCAN single point with density of states (24 atoms, 72 k-points, 576-point k-mesh for the density of states, spin-polarised): 41 s on 16 vCPUs (AMD EPYC).", "Our DFT code, r²SCAN+SOC single point with density of states (24 atoms, 72 k-points, 576-point k-mesh for the density of states): 81 s on 16 vCPUs (AMD EPYC).", "Together these used 5.5 vCPU-hours."]}}